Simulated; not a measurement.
{"formula": "Ba4SrPt", "space_group": "Cmcm", "property": "magnetic ground state among collinear orders", "method": {"name": "r²SCAN", "program": "dft", "known_error": "On metals with no moment on V to Ni or in an f shell in our tests, it told rightly whether a magnet has a net moment or is an antiferromagnet in 4 of 7, gave moments to 7 of 18 that have no magnetic order, and made weak magnets' moments several times too large. Its competing phases and elements may have used any of our builds. Put on one zero, their energies agreed within 0.13 meV per atom in nine of ten, but about one magnetic run in fifty ended in another state."}, "notes": ["The values with spin–orbit coupling rest on a further run, with no atom moved and the spins started along c. All the others leave it out.", "The polarisation is averaged over about 0.1 eV.", "r²SCAN can give a metal moments that are too large, or that the real one lacks, and can choose the wrong order."], "caution": "Some of these results are doubtful; see the notes after them.", "values": {"magnetic_order": "ferromagnetic", "kind_of_order_is_decided_in_this_method": false, "net_moment_μB_per_formula_unit": 0.23, "magnetisation_T": 0.008, "spin_polarisation_at_fermi_level_percent": 2, "with_spin_orbit": {"net_spin_moment_μB_per_formula_unit": 0.31}, "without_it_on_the_same_k_points": {"net_spin_moment_μB_per_formula_unit": 0.3}, "list_of_orders": [{"order": "parallel spins", "energy_meV_per_magnetic_atom": 0}, {"order": "no moments", "energy_meV_per_magnetic_atom": 87}]}, "structure": {"cell": {"a": 6.557, "b": 22.405, "c": 8.961}, "sites": [["Ba", "4a", 0, 0, 0], ["Ba", "4c", 0, 0.3992, 0.25], ["Ba", "8f", 0, 0.1941, 0.5087], ["Sr", "4c", 0, 0.6121, 0.25], ["Pt", "4c", 0, 0.9023, 0.25]], "relaxed_in": "r²SCAN", "starting_structure": "a calculated one from the Alexandria database"}, "ground_state": {"method": "r²SCAN", "program": "dft", "energy_above_hull_meV_per_atom": 35}, "notes_on_the_results": {"notes": ["By their coarse meshes of k-points, the list's energies can be several meV off.", "In a separate calculation of its elastic constants at 0 K, a strain lowered the structure's energy, so it came out mechanically unstable. These values are for it undistorted.", "The magnetic order is undecided, since no order with opposed spins was tried. The values are for parallel spins. The moment lies between the atoms.", "This is the lowest state found from two collinear starts. The list's distances and energies, per Pt, are from rougher runs with fewer k-points, on the structure relaxed from parallel spins. With the two compared states relaxed and with the full k-points, the best other state lies 79 meV per Pt higher. Most of the moment lies outside the spheres of the atoms that count as magnetic, so these energies aren't couplings between those atoms' spins."]}}